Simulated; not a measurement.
{"material": "amorphous Ti₀.₉Ta₀.₁O₂.₀₅ on monolayer MoSe₂", "family": "amorphous insulators on monolayer channels", "design": {"channel": "MoSe2", "host": "Ti", "guest": "Ta", "share": 0.1, "nitrogen": 0}, "what": "one cell of amorphous Ti₀.₉Ta₀.₁O₂.₀₅", "formula": "Ta4Ti31O72", "method": "Quenched from the melt with the learned potential PET-MAD, which also gave the vibrations, and relaxed with its cell in r²SCAN (our DFT code). The gap with vibrations is from one snapshot, so its difference from the gap at rest is noisy. A gap is at Γ. It passes over one filled level for every 20 anions, and up to as many empty ones that are spread over fewer than ten atoms. The number of empty levels that are passed over is 0 in r²SCAN, 0 in HSE06, and in dielectric-dependent PBE0 0 at rest and 3 in the snapshot. So those four gaps may not all end on the same level. With no empty level passed over in each, and the same filled ones, the gaps would be 3.57, 4.79, 5.48 and 4.83 eV. Our DFT code is version 0.2.0, and VASP is version 6.6.1, in our patched build r10. PET-MAD gives forces in two ways, as the gradient of its energy and by a quicker direct prediction, which needn't agree with it. This cell was quenched with the gradient, and the glasses in the method's own check against measurements with the direct forces. The optical permittivity is from r²SCAN in VASP.", "check_against_measurements": {"summary": "This method failed its check, against 20 barriers for holes by photoemission on MoS₂ and WS₂ of one or more layers. A change of insulator was 1.31 eV off (root mean square), where 0.5 was allowed and predicting no change gives 1.28. The values were 1.0 eV off, and the worst, one each of TiO₂ and ZnO, 2.5 eV. Three changes of channel on silica were 0.95 eV off, against 0.57. Six conduction edges by internal photoemission were from 0.4 eV too low to 1.4 eV too high. These figures are from before hydrogen was tethered to the anions in the melt. The channel's gap, which the barrier for electrons subtracts, is unchecked, as are the density, the permittivity and the bonds.", "properties": {}}, "caveats": ["By our own rule, a cell is partly crystallised if its cations' strongest Bragg peak is over half a perfect crystal's. Glassy ones have 0.15 to 0.4 of it, and some lie between.", "The hybrid's gaps of these glasses can miss those of real films by about 2 eV either way. Silica's is 9.9 eV against a measured 8.9 (Afanas'ev and Stesmans, 2000)."], "quench_ps": 14.4, "partly_crystallised": false, "density_g_cm3": 3.521, "optical_permittivity_zz": 4.127, "gap_ev": {"r2scan": 3.572, "hse06": 4.788, "dielectric_dependent_pbe0": 5.481, "dielectric_dependent_pbe0_with_vibrations": 5.18}, "cations": {"Ta": {"anions_around": 5.5, "median_bond_angstrom": 1.94}, "Ti": {"anions_around": 5.032, "median_bond_angstrom": 1.877}}, "largest_force_left_ev_angstrom": 0.043, "structure_from_learned_potential": {"lattice_angstrom": [[11.669, 0.0, 0.0], [0.0, 11.669, 0.0], [0.0, 0.0, 11.669]], "sites_fractional": [["O", 0.4116, 0.6107, 0.6017], ["Ti", 0.5555, 0.9707, 0.5017], ["O", 0.5751, 0.9084, 0.0218], ["O", 0.705, 0.2513, 0.5071], ["Ti", 0.002, 0.9074, 0.1837], ["Ti", 0.0541, 0.2925, 0.975], ["Ti", 0.8261, 0.4076, 0.2215], ["Ti", 0.6485, 0.2065, 0.1291], ["Ti", 0.8481, 0.6728, 0.2324], ["Ti", 0.4313, 0.9066, 0.7232], ["O", 0.783, 0.677, 0.3738], ["O", 0.98, 0.5166, 0.7632], ["O", 0.4517, 0.6345, 0.3813], ["O", 0.288, 0.8619, 0.3277], ["O", 0.8041, 0.542, 0.1378], ["O", 0.6833, 0.0165, 0.416], ["O", 0.1515, 0.6015, 0.9999], ["Ti", 0.6785, 0.4898, 0.0146], ["O", 0.918, 0.1848, 0.4437], ["O", 0.65, 0.5887, 0.527], ["O", 0.3523, 0.7672, 0.7637], ["O", 0.1041, 0.1962, 0.8341], ["O", 0.4897, 0.9966, 0.8302], ["Ti", 0.7791, 0.5344, 0.4459], ["O", 0.3201, 0.6729, 0.1774], ["O", 0.2677, 0.0805, 0.4253], ["O", 0.1475, 0.2805, 0.0928], ["O", 0.3506, 0.0614, 0.2186], ["O", 0.1431, 0.9589, 0.1404], ["O", 0.7645, 0.2029, 0.2687], ["O", 0.3828, 0.5339, 0.8445], ["O", 0.9081, 0.024, 0.2258], ["Ti", 0.0424, 0.5284, 0.9118], ["Ti", 0.2116, 0.9978, 0.2748], ["Ti", 0.4124, 0.4112, 0.9345], ["O", 0.9799, 0.7535, 0.2106], ["O", 0.5395, 0.8124, 0.6329], ["O", 0.7591, 0.5224, 0.8876], ["O", 0.9359, 0.921, 0.0231], ["Ti", 0.6553, 0.1648, 0.388], ["O", 0.081, 0.0565, 0.6232], ["Ti", 0.2413, 0.5548, 0.1156], ["O", 0.8392, 0.1624, 0.6804], ["O", 0.0997, 0.1515, 0.2841], ["O", 0.9261, 0.5278, 0.3188], ["O", 0.8632, 0.4318, 0.5453], ["O", 0.1395, 0.3998, 0.8828], ["Ti", 0.0765, 0.53, 0.3763], ["Ta", 0.2466, 0.0471, 0.5849], ["O", 0.107, 0.3752, 0.4023], ["O", 0.1963, 0.8609, 0.5633], ["Ti", 0.759, 0.0276, 0.7037], ["Ti", 0.0393, 0.4495, 0.639], ["O", 0.5637, 0.402, 0.9529], ["O", 0.4068, 0.984, 0.5821], ["Ti", 0.9275, 0.1635, 0.291], ["Ti", 0.8569, 0.0533, 0.9723], ["O", 0.5379, 0.17, 0.0257], ["Ti", 0.8079, 0.6605, 0.8366], ["O", 0.265, 0.1905, 0.649], ["O", 0.8269, 0.9215, 0.6154], ["Ti", 0.9104, 0.7934, 0.6126], ["Ti", 0.6365, 0.767, 0.0611], ["O", 0.2733, 0.9631, 0.7368], ["O", 0.7273, 0.4338, 0.3416], ["O", 0.9684, 0.4264, 0.0005], ["Ti", 0.1882, 0.8195, 0.7321], ["Ti", 0.2209, 0.3, 0.7632], ["O", 0.0778, 0.9229, 0.3403], ["O", 0.9872, 0.7691, 0.4824], ["Ta", 0.5256, 0.6884, 0.5212], ["O", 0.7291, 0.084, 0.0666], ["O", 0.6242, 0.0274, 0.6368], ["O", 0.0192, 0.8279, 0.721], ["Ti", 0.1309, 0.8016, 0.4289], ["Ti", 0.0036, 0.1355, 0.7263], ["O", 0.9371, 0.0119, 0.823], ["Ta", 0.1514, 0.3066, 0.2601], ["Ti", 0.8545, 0.2713, 0.5542], ["Ti", 0.5858, 0.0376, 0.95], ["O", 0.1455, 0.8492, 0.8894], ["O", 0.5954, 0.6136, 0.0484], ["O", 0.1671, 0.6622, 0.3716], ["O", 0.7193, 0.3491, 0.1067], ["Ti", 0.9986, 0.8524, 0.8846], ["O", 0.7592, 0.7729, 0.1509], ["O", 0.5148, 0.8328, 0.4215], ["Ti", 0.399, 0.1595, 0.3204], ["O", 0.5, 0.1148, 0.4413], ["O", 0.7181, 0.7576, 0.9094], ["O", 0.3486, 0.2971, 0.8467], ["O", 0.1746, 0.6602, 0.7251], ["Ta", 0.4093, 0.7558, 0.2831], ["O", 0.0512, 0.5543, 0.5286], ["O", 0.9511, 0.6959, 0.9047], ["O", 0.3421, 0.4477, 0.0682], ["O", 0.0033, 0.2878, 0.6495], ["O", 0.1514, 0.4796, 0.2222], ["O", 0.5259, 0.7863, 0.1873], ["O", 0.9319, 0.1831, 0.9866], ["Ti", 0.3211, 0.6121, 0.7291], ["O", 0.5478, 0.2054, 0.258], ["O", 0.3061, 0.2847, 0.2968], ["O", 0.9567, 0.3119, 0.2277], ["O", 0.8191, 0.6881, 0.6804], ["O", 0.7251, 0.035, 0.8613], ["O", 0.1991, 0.4276, 0.6735]]}, "structure_after_r2scan": {"lattice_angstrom": [[11.6, 0.186, -0.021], [0.186, 11.566, -0.229], [-0.021, -0.229, 11.817]], "sites_fractional": [["O", 0.4296, 0.6143, 0.6058], ["Ti", 0.5574, 0.9706, 0.5014], ["O", 0.5702, 0.9131, 0.0206], ["O", 0.6984, 0.2491, 0.51], ["Ti", 0.9998, 0.9003, 0.1825], ["Ti", 0.0555, 0.2913, 0.9723], ["Ti", 0.8208, 0.4048, 0.2242], ["Ti", 0.6458, 0.2083, 0.1354], ["Ti", 0.8409, 0.674, 0.234], ["Ti", 0.4365, 0.9237, 0.7202], ["O", 0.7778, 0.6824, 0.373], ["O", 0.9815, 0.5178, 0.7678], ["O", 0.4627, 0.6307, 0.3805], ["O", 0.2863, 0.8555, 0.3282], ["O", 0.7998, 0.5391, 0.1417], ["O", 0.6863, 0.013, 0.4192], ["O", 0.1508, 0.6023, 0.0079], ["Ti", 0.6815, 0.4881, 0.0109], ["O", 0.9185, 0.1799, 0.4457], ["O", 0.6636, 0.5943, 0.5306], ["O", 0.3697, 0.7857, 0.7715], ["O", 0.1055, 0.1962, 0.8315], ["O", 0.4895, 0.014, 0.8314], ["Ti", 0.79, 0.5366, 0.4448], ["O", 0.3234, 0.6584, 0.185], ["O", 0.2638, 0.0803, 0.4212], ["O", 0.1467, 0.2734, 0.0905], ["O", 0.3516, 0.0489, 0.2204], ["O", 0.1426, 0.9444, 0.1399], ["O", 0.7624, 0.2066, 0.2731], ["O", 0.3895, 0.5448, 0.8522], ["O", 0.9041, 0.0207, 0.2261], ["Ti", 0.0441, 0.5286, 0.917], ["Ti", 0.209, 0.9927, 0.2719], ["Ti", 0.4178, 0.4132, 0.9269], ["O", 0.9761, 0.7485, 0.2122], ["O", 0.5451, 0.8235, 0.6258], ["O", 0.7683, 0.5204, 0.8903], ["O", 0.9381, 0.9235, 0.0208], ["Ti", 0.653, 0.1613, 0.3899], ["O", 0.076, 0.0544, 0.6219], ["Ti", 0.2404, 0.5454, 0.1185], ["O", 0.834, 0.1567, 0.6803], ["O", 0.0985, 0.147, 0.2783], ["O", 0.9223, 0.5264, 0.321], ["O", 0.8615, 0.4255, 0.5457], ["O", 0.1433, 0.3992, 0.8861], ["Ti", 0.0729, 0.5299, 0.383], ["Ta", 0.2427, 0.0459, 0.5762], ["O", 0.1054, 0.3746, 0.4012], ["O", 0.1985, 0.8629, 0.56], ["Ti", 0.7501, 0.0285, 0.7066], ["Ti", 0.026, 0.4474, 0.6379], ["O", 0.5712, 0.3989, 0.9426], ["O", 0.4048, 0.9893, 0.5774], ["Ti", 0.9262, 0.1608, 0.2936], ["Ti", 0.8576, 0.0563, 0.9696], ["O", 0.5334, 0.1769, 0.0323], ["Ti", 0.8119, 0.6583, 0.838], ["O", 0.2595, 0.19, 0.6435], ["O", 0.8183, 0.9123, 0.6241], ["Ti", 0.9128, 0.7877, 0.6149], ["Ti", 0.6323, 0.7695, 0.0586], ["O", 0.2737, 0.9711, 0.732], ["O", 0.7266, 0.4361, 0.3466], ["O", 0.9702, 0.4289, 0.0017], ["Ti", 0.1943, 0.828, 0.7298], ["Ti", 0.2187, 0.3002, 0.7603], ["O", 0.0763, 0.922, 0.3374], ["O", 0.9848, 0.7768, 0.4801], ["Ta", 0.5342, 0.6905, 0.518], ["O", 0.7292, 0.086, 0.0677], ["O", 0.6149, 0.0359, 0.6399], ["O", 0.0253, 0.8259, 0.719], ["Ti", 0.1288, 0.8023, 0.4283], ["Ti", 0.9996, 0.1342, 0.728], ["O", 0.9397, 0.0106, 0.8252], ["Ta", 0.148, 0.3035, 0.2561], ["Ti", 0.8489, 0.2659, 0.5574], ["Ti", 0.5845, 0.0432, 0.9541], ["O", 0.1517, 0.8532, 0.8853], ["O", 0.5939, 0.6144, 0.0418], ["O", 0.1679, 0.6564, 0.3797], ["O", 0.7132, 0.3498, 0.11], ["Ti", 0.0029, 0.8537, 0.8823], ["O", 0.7537, 0.7752, 0.1505], ["O", 0.5159, 0.8332, 0.4185], ["Ti", 0.3973, 0.1532, 0.3198], ["O", 0.499, 0.114, 0.4408], ["O", 0.7174, 0.7581, 0.9092], ["O", 0.356, 0.3046, 0.8306], ["O", 0.1993, 0.6671, 0.7133], ["Ta", 0.4124, 0.7506, 0.2841], ["O", 0.0312, 0.5581, 0.5304], ["O", 0.9549, 0.6997, 0.9047], ["O", 0.3422, 0.4381, 0.0609], ["O", 0.9901, 0.2849, 0.6561], ["O", 0.148, 0.4745, 0.2219], ["O", 0.5189, 0.7879, 0.1826], ["O", 0.9299, 0.1879, 0.9829], ["Ti", 0.3482, 0.6329, 0.7371], ["O", 0.5453, 0.2, 0.2617], ["O", 0.3038, 0.2805, 0.2927], ["O", 0.9538, 0.3082, 0.2294], ["O", 0.827, 0.6836, 0.684], ["O", 0.724, 0.0377, 0.8633], ["O", 0.1812, 0.4169, 0.668]]}, "run_times": ["r²SCAN and HSE06 on the channel in our DFT code, 2 runs (3 to 12 atoms): 10 to 58 s each on 16 vCPUs (AMD EPYC).", "melt and quench of the film with PET-MAD, 16 runs (134 atoms): 2,154 to 2,543 s each on 4 vCPUs (AMD EPYC, Intel Xeon).", "relaxation of the sheet on the film with PET-MAD and D3, 16 runs (170 atoms): 380 to 1,174 s each on 4 vCPUs (AMD EPYC, Intel Xeon).", "r²SCAN+rVV10 relaxation of the stack in our DFT code, 16 runs (170 atoms): 89 to 233 s each on 16 vCPUs (AMD EPYC, Intel Xeon).", "melt, quench and vibrations of the glass with PET-MAD, on its energy's gradient, 6 runs (107 atoms): 3,656 to 4,447 s each on 4 vCPUs (AMD EPYC).", "r²SCAN relaxation of the glass in our DFT code, 6 runs (107 atoms): 217 to 1,549 s each on 16 vCPUs (AMD EPYC, Intel Xeon).", "levels of the glass in our DFT code, once with HSE06 and twice with dielectric-dependent PBE0, 6 runs (107 atoms): 373 to 1,463 s each on 16 vCPUs (AMD EPYC, Intel Xeon)."]}